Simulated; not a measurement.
{"material": "Fm-3m Al(111) on P6₃/mmc Ti₃AlC₂(0001)", "family": "joints between two conductors", "design": {"substrate": "Ti3AlC2", "film": "Al", "fit": 1}, "method": "One abrupt interface between two stoichiometric slabs in vacuum, at 0 K, with the film strained to the substrate. Each crystal was relaxed beforehand in r²SCAN+rVV10 in VASP. The learned potential PET-MAD ranked its faces and endings, and with D3 chose the arrangement, and but for a ferromagnet set the film's thinning and inner displacements and each slab's far face, which DFT holds as they are. r²SCAN+rVV10 in our DFT code (PAW, 480 eV, dipole correction) relaxed up to 6 Å on each side of the interface, and the same atoms of each slab alone, for up to three pairs of endings. The values are those of the pair with the highest work of separation less what its two cuts cost in the potential.", "check_against_measurements": {"summary": "The works were compared with published values for 30 pairs. The 6 pairs of solid elements, whose values rest on estimated surface energies, were 0.27 J/m² off (root mean square), but the 24 of a metal on a carbide, nitride or boride, mostly measured as liquid drops and then raised by 28% (the median by which the solid metals' calculated surface energies exceed their liquids' measured surface tensions), were 1.3 J/m² too high on average, and their differences hardly beat predicting none (1.15 against 1.26 J/m²). The work functions of 41 faces, nearly all of elements, were 0.31 eV off, and 0.11 eV too low on average. Works between other compounds, and the distance, are unchecked. About a fifth of the library was added after this comparison: most of its magnets, ordered alloys and semimetals, every crystal of over 24 atoms, and those with Pr, Nd or a noble gas.", "properties": {"work of separation": {"bar": "missed, with an error in a change of 1.18 J/m², against a bar of 0.45 and 1.44 for predicting no change", "least_change_taken_as_resolved": "1.45 J/m²"}, "contact potential": {"bar": "missed, with an error in a change of 0.41 eV, against a bar of 0.30 and 0.82 for predicting no change", "least_change_taken_as_resolved": "0.45 eV"}}}, "warnings": ["Nothing tests whether the two crystals would react, or whether this interface could be grown. Other faces, endings or oxygen contents can give very different values."], "substrate": {"formula": "Ti3AlC2", "space_group": "P6_3/mmc", "lattice_lengths_A": [3.067, 3.067, 18.604], "face": "(0001)", "cells_in_the_ending": 1, "outer_planes_before_relaxing": "Ti, C at 1.1 Å, Ti at 2.4 Å", "bare_work_function_eV": 4.82}, "film": {"formula": "Al", "space_group": "Fm-3m", "lattice_lengths_A": [3.978, 3.978, 3.978], "face": "(111)", "cells_in_the_ending": 1, "outer_planes_before_relaxing": "Al, Al at 2.3 Å", "bare_work_function_eV": 4.11}, "fit": "9 cells of Al(111) on 7 of Ti₃AlC₂(0001), with [01-1] along [5-4-10], in 57.0 Å² and 138 atoms; the film is strained by −3.8% and −3.8% in the plane and +3.0% along its normal", "values": {"work_of_separation_J_per_m2": 3.64, "shortest_distance_across_A": 2.68, "contact_potential_eV": -0.71}, "standard_errors": {}, "definitions": {"work_of_separation_J_per_m2": "The energy to part the interface into two relaxed slabs, with the film still strained.", "shortest_distance_across_A": "The shortest distance between an atom of the substrate and one of the film.", "contact_potential_eV": "The film's work function less the substrate's, on the bare faces that join."}, "search": ["the learned potential PET-MAD, with D3's dispersion, relaxed 32 placings of 2 pairs of endings, and has a work of separation of 4.10 J/m² for this one", "Ti₃AlC₂ ends, before relaxing and in one cell of its face, in Ti, C at 1.1 Å, Ti at 2.4 Å"], "other_endings": [], "bonding": "shortest distance across 2.68 Å (Al–Ti, the film's atom first); contacts within 1.17 times their covalent radii and 0.7 Å of both atoms' shortest: Al–Ti 33.3 per nm² at 2.68–3.14 Å", "structure": {"cell_A": [[-1.533, 7.968, 0.0], [-6.134, -5.312, 0.0], [0.0, 0.0, 44.8]], "symbols": "Al Ti C Ti C Ti Al Ti C Ti C Ti Al Ti C Ti C Ti Al Ti C Ti C Ti Al Ti C Ti C Ti Al Ti C Ti C Ti Al Ti C Ti C Ti Al Ti C Ti C Ti Al Ti C Ti C Ti Al Ti C Ti C Ti Al Ti C Ti C Ti Al Ti C Ti C Ti Al Ti C Ti C Ti Al Ti C Ti C Ti Al Al Al Al Al Al Al Al Al Al Al Al Al Al Al Al Al Al Al Al Al Al Al Al Al Al Al Al Al Al Al Al Al Al Al Al Al Al Al Al Al Al Al Al Al Al Al Al Al Al Al Al Al Al", "substrate_atoms": 84, "positions_from_the_learned_potential_A": [[-4.6, -2.66, 7.18], [-4.6, -0.89, 9.42], [-3.07, -1.77, 10.51], [-4.6, -2.66, 11.79], [-4.6, -0.89, 13.08], [-3.07, -1.77, 14.16], [-4.6, -2.66, 16.44], [-3.07, -1.77, 18.72], [-4.6, -0.89, 19.79], [-4.61, -2.66, 21.08], [-3.07, -1.75, 22.35], [-4.63, -0.86, 23.42], [-6.13, -0.0, 7.18], [-6.14, 1.77, 9.42], [-4.6, 0.88, 10.51], [-6.14, -0.0, 11.79], [-6.13, 1.77, 13.08], [-4.6, 0.89, 14.16], [-6.13, 0.0, 16.44], [-4.6, 0.89, 18.72], [-6.14, 1.77, 19.79], [-6.14, -0.0, 21.07], [-4.6, 0.89, 22.33], [-6.07, 1.78, 23.44], [-3.06, -0.0, 7.18], [-3.07, 1.77, 9.42], [-1.53, 0.88, 10.51], [-3.07, -0.0, 11.79], [-3.07, 1.77, 13.08], [-1.53, 0.89, 14.16], [-3.07, 0.0, 16.44], [-1.53, 0.89, 18.72], [-3.07, 1.77, 19.79], [-3.06, 0.0, 21.08], [-1.53, 0.87, 22.4], [-3.09, 1.74, 23.45], [-4.6, 2.65, 7.18], [-4.6, 4.43, 9.42], [-3.07, 3.54, 10.51], [-4.6, 2.66, 11.79], [-4.6, 4.43, 13.08], [-3.07, 3.54, 14.16], [-4.6, 2.66, 16.44], [-3.07, 3.54, 18.72], [-4.6, 4.43, 19.79], [-4.61, 2.67, 21.07], [-3.08, 3.53, 22.36], [-4.58, 4.48, 23.42], [-7.66, 2.65, 7.18], [-6.14, -3.54, 9.42], [-6.13, 3.54, 10.51], [-0.0, -0.0, 11.79], [-6.13, -3.54, 13.08], [-6.13, 3.54, 14.16], [0.0, 0.0, 16.44], [-6.13, 3.54, 18.72], [-6.13, -3.54, 19.79], [-6.13, -5.31, 21.09], [-6.15, 3.56, 22.4], [-6.17, -3.52, 23.5], [-1.53, 2.65, 7.18], [-1.53, 4.43, 9.42], [-6.13, -1.77, 10.51], [-1.54, 2.66, 11.79], [-1.53, 4.43, 13.08], [-6.13, -1.77, 14.16], [-1.53, 2.66, 16.44], [-6.13, -1.77, 18.72], [-1.53, 4.42, 19.79], [-1.54, 2.65, 21.08], [-6.15, -1.78, 22.37], [-1.57, 4.42, 23.43], [-3.06, 5.31, 7.18], [-1.53, -0.89, 9.42], [-1.53, 6.2, 10.51], [-3.07, 5.31, 11.79], [-1.53, -0.89, 13.08], [-1.53, 6.2, 14.16], [-3.07, 5.31, 16.44], [-1.53, 6.2, 18.72], [-1.53, -0.89, 19.79], [-3.06, 5.31, 21.07], [-1.51, 6.2, 22.37], [-1.5, -0.94, 23.44], [-6.46, 3.18, 37.62], [-0.32, 0.23, 35.25], [-6.97, 1.7, 32.89], [-6.46, 3.18, 30.53], [-0.34, 0.2, 28.26], [-7.17, 1.7, 25.86], [-1.35, 1.41, 37.62], [-2.88, 1.11, 35.25], [-1.86, -0.07, 32.89], [-1.35, 1.41, 30.53], [-2.9, 1.12, 28.17], [-1.93, 0.1, 25.86], [-3.9, 2.29, 37.62], [-5.43, 2.0, 35.25], [-4.42, 0.82, 32.89], [-3.91, 2.29, 30.53], [-5.43, 1.99, 28.16], [-4.45, 0.79, 25.75], [-5.44, -2.13, 37.62], [-0.83, 2.88, 35.25], [-5.95, -3.61, 32.89], [-5.44, -2.13, 30.53], [-0.85, 2.91, 28.23], [-5.9, -3.64, 26.18], [-1.86, 4.07, 37.62], [-3.39, 3.77, 35.25], [-2.37, 2.59, 32.89], [-1.86, 4.06, 30.53], [-3.39, 3.76, 28.12], [-2.23, 2.71, 25.79], [-4.41, 4.95, 37.62], [-4.41, -3.31, 35.25], [-4.93, 3.47, 32.89], [-4.42, 4.95, 30.53], [-4.38, -3.31, 28.25], [-4.96, 3.32, 25.8], [-5.95, 0.52, 37.62], [-1.34, 5.54, 35.25], [-6.46, -0.95, 32.89], [-5.95, 0.52, 30.53], [-1.35, 5.54, 28.13], [-6.35, -0.97, 25.77], [-2.37, 6.72, 37.62], [-2.37, -1.54, 35.25], [-2.88, 5.25, 32.89], [-2.37, 6.72, 30.53], [-2.38, -1.55, 28.11], [-2.94, 5.23, 25.7], [-3.39, -0.36, 37.62], [-4.92, -0.66, 35.25], [-3.91, -1.84, 32.89], [-3.39, -0.36, 30.53], [-4.93, -0.65, 28.15], [-3.86, -1.97, 25.77]], "relaxed_positions_A": [[-4.6, -2.66, 7.18], [-4.6, -0.89, 9.42], [-3.07, -1.77, 10.51], [-4.6, -2.66, 11.79], [-4.6, -0.89, 13.08], [-3.07, -1.77, 14.16], [-4.6, -2.66, 16.44], [-3.07, -1.77, 18.72], [-4.6, -0.89, 19.79], [-4.61, -2.66, 21.09], [-3.06, -1.76, 22.36], [-4.62, -0.86, 23.42], [-6.13, -0.0, 7.18], [-6.14, 1.77, 9.42], [-4.6, 0.88, 10.51], [-6.14, -0.0, 11.79], [-6.13, 1.77, 13.08], [-4.6, 0.89, 14.16], [-6.13, 0.0, 16.44], [-4.6, 0.89, 18.72], [-6.13, 1.77, 19.79], [-6.14, -0.01, 21.07], [-4.6, 0.88, 22.33], [-6.08, 1.76, 23.44], [-3.06, -0.0, 7.18], [-3.07, 1.77, 9.42], [-1.53, 0.88, 10.51], [-3.07, -0.0, 11.79], [-3.07, 1.77, 13.08], [-1.53, 0.89, 14.16], [-3.07, 0.0, 16.44], [-1.53, 0.89, 18.72], [-3.06, 1.77, 19.79], [-3.06, -0.01, 21.08], [-1.52, 0.87, 22.4], [-3.09, 1.73, 23.44], [-4.6, 2.65, 7.18], [-4.6, 4.43, 9.42], [-3.07, 3.54, 10.51], [-4.6, 2.66, 11.79], [-4.6, 4.43, 13.08], [-3.07, 3.54, 14.16], [-4.6, 2.66, 16.44], [-3.07, 3.54, 18.72], [-4.6, 4.43, 19.79], [-4.6, 2.66, 21.07], [-3.07, 3.53, 22.36], [-4.57, 4.46, 23.42], [-7.66, 2.65, 7.18], [-6.14, -3.54, 9.42], [-6.13, 3.54, 10.51], [-0.0, -0.0, 11.79], [-6.13, -3.54, 13.08], [-6.13, 3.54, 14.16], [0.0, 0.0, 16.44], [-6.13, 3.54, 18.72], [-6.13, -3.55, 19.8], [-6.12, -5.31, 21.1], [-6.13, 3.55, 22.4], [-6.14, -3.53, 23.51], [-1.53, 2.65, 7.18], [-1.53, 4.43, 9.42], [-6.13, -1.77, 10.51], [-1.54, 2.66, 11.79], [-1.53, 4.43, 13.08], [-6.13, -1.77, 14.16], [-1.53, 2.66, 16.44], [-6.13, -1.77, 18.72], [-1.53, 4.42, 19.79], [-1.53, 2.64, 21.09], [-6.14, -1.78, 22.38], [-1.57, 4.42, 23.43], [-3.06, 5.31, 7.18], [-1.53, -0.89, 9.42], [-1.53, 6.2, 10.51], [-3.07, 5.31, 11.79], [-1.53, -0.89, 13.08], [-1.53, 6.2, 14.16], [-3.07, 5.31, 16.44], [-1.53, 6.2, 18.72], [-1.53, -0.89, 19.79], [-3.06, 5.31, 21.07], [-1.51, 6.19, 22.36], [-1.51, -0.94, 23.44], [-6.48, 3.26, 37.74], [-0.34, 0.31, 35.38], [-6.99, 1.79, 33.02], [-6.48, 3.26, 30.65], [-0.38, 0.23, 28.34], [-7.23, 1.74, 25.86], [-1.36, 1.49, 37.74], [-2.89, 1.19, 35.38], [-1.88, 0.02, 33.02], [-1.37, 1.49, 30.65], [-2.93, 1.13, 28.25], [-2.01, 0.06, 25.87], [-3.92, 2.38, 37.74], [-5.45, 2.08, 35.38], [-4.43, 0.9, 33.02], [-3.92, 2.38, 30.65], [-5.48, 2.02, 28.26], [-4.49, 0.81, 25.76], [-5.45, -2.05, 37.74], [-0.85, 2.97, 35.38], [-5.97, -3.53, 33.02], [-5.46, -2.05, 30.65], [-0.89, 2.93, 28.33], [-5.99, -3.62, 26.23], [-1.88, 4.15, 37.74], [-3.41, 3.85, 35.38], [-2.39, 2.67, 33.02], [-1.88, 4.15, 30.65], [-3.43, 3.79, 28.19], [-2.3, 2.71, 25.82], [-4.43, 5.03, 37.74], [-4.43, -3.23, 35.38], [-4.94, 3.56, 33.02], [-4.43, 5.03, 30.65], [-4.44, -3.28, 28.35], [-5.02, 3.34, 25.82], [-5.97, 0.61, 37.74], [-1.36, 5.62, 35.38], [-6.48, -0.87, 33.02], [-5.97, 0.61, 30.65], [-1.4, 5.57, 28.22], [-6.4, -0.95, 25.8], [-2.39, 6.8, 37.74], [-2.38, -1.46, 35.38], [-2.9, 5.33, 33.02], [-2.39, 6.8, 30.65], [-2.42, -1.53, 28.21], [-2.98, 5.25, 25.72], [-3.41, -0.28, 37.74], [-4.94, -0.58, 35.38], [-3.92, -1.76, 33.02], [-3.41, -0.28, 30.65], [-4.97, -0.62, 28.25], [-3.93, -1.99, 25.79]], "largest_force_eV_per_A": 0.021}, "run_times": ["structure search with the learned potential PET-MAD and D3 (138 atoms): 149 s on 16 vCPUs (AMD EPYC).", "r²SCAN+rVV10 relaxation of a slab in our DFT code, 3 runs (54 to 138 atoms): 26 to 90 s each on 16 vCPUs (AMD EPYC).", "r²SCAN+rVV10 single point of a slab in our DFT code, 3 runs (54 to 138 atoms): 30 to 280 s each on 16 vCPUs (AMD EPYC)."]}